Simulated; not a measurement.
{"formula": "Cs2NaCrO4", "space_group": "P2_1", "property": "Bader charges", "method": {"name": "r²SCAN+U (U = 1 eV on Cr), with Bader's analysis of the density", "program": "our DFT code", "known_error": "In our tests on over 100 crystals, our DFT code's and VASP's mean charges of an element differed by 0.01 e in the median, and by about 0.3 e at most, in perchlorates, where our DFT code's match a calculation with all the electrons."}, "notes": ["A Bader charge is not an oxidation state: in a salt it's usually smaller, and in an alloy it also counts how the atoms share the space.", "Our own script averages the atoms' charges, and gives any maximum of the density on a bond between two like atoms of a non-metal or metalloid to those atoms.", "The remaining notes are on the crystal's structure and ground state.", "r²SCAN+U can choose the wrong magnetic order, or give one to a crystal that really has none.", "With a U, an order of the d orbitals can distort a crystal far more than it really does."], "caution": "The crystal's structure or ground state is in some doubt; see the notes after the results.", "structure": {"cell": {"a": 6.042, "b": 6.143, "c": 8.282, "beta": 92.99}, "sites": [["Cs", "2a", 0.1505, 0, 0.1817], ["Cs", "2a", 0.3012, 0.5034, 0.5119], ["Na", "2a", 0.3728, 0.5015, 0.0267], ["Cr", "2a", 0.2054, 0.003, 0.7586], ["O", "2a", 0.0578, 0.4974, 0.1759], ["O", "2a", 0.1985, 0.012, 0.5539], ["O", "2a", 0.3418, 0.7797, 0.8361], ["O", "2a", 0.3481, 0.227, 0.8296]], "relaxed_in": "r²SCAN+U (U = 1 eV on Cr)", "starting_structure": "a guess, made by putting other elements into another crystal's structure, and relaxing or resizing it with learned potentials"}, "values": {"mean_charges_e": {"Cs": 0.85, "Na": 0.88, "Cr": 2.05, "O": -1.16}, "mean_basin_volumes_Å3": {"Cs": 33.5, "Na": 8.5, "Cr": 7.6, "O": 17.6}}, "ground_state": {"method": "r²SCAN+U", "program": "our DFT code", "energy_above_hull_meV_per_atom": 0, "magnetic_order": "ferromagnetic", "kind_of_order_is_decided_in_this_method": false}, "notes_on_the_results": {"notes": ["The remaining notes are on the crystal's structure and ground state.", "The crystal's relaxation began in space group P2_1/m with 16 atoms in the primitive cell, and didn't keep that symmetry.", "The magnetic order is undecided, since the lowest states are too close to rank with confidence.", "In our tests on oxides of tetravalent or pentavalent Cr, so narrow a gap in r²SCAN with a U was typically a quarter of HSE06's. So it may be several times too narrow, though the only one that we could set against measurement was too wide."]}, "run_times": {"this_property": ["Our DFT code, r²SCAN+U single point with Bader charges (16 atoms, 140 k-points, spin-polarised): 2.1 min on 16 vCPUs (Intel Xeon)."]}}